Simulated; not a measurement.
{"formula": "TbCu(SO4)(OH)3", "space_group": "Pnma", "property": "magnetic ground state among collinear orders", "method": {"name": "r²SCAN+U (U = 3 eV on Cu)", "program": "our DFT code", "known_error": "It can choose the wrong order, or give one to a crystal that really has none, and on three antiferromagnets of divalent Cu in our tests, r²SCAN with a U made the strongest coupling 1.3 to 1.9 times the measured one. Its competing phases and elements may have used any of our builds. Put on one zero, their energies agreed within 0.13 meV per atom in nine of ten, but about one magnetic run in fifty ended in another state."}, "notes": ["The moments are spins alone, and a site's is that within a sphere whose radius is about 0.4 of its atom's shortest bond.", "A label such as O1 counts that element's sites, in the structure's order.", "Tb is calculated as trivalent, with its 4f electrons held in the core, so their moment and levels are left out. Its PAW file is pslibrary's, regenerated with an added f projector that was set by agreement with VASP.", "Tb's filled 4f level can really lie above the anions' bands, and narrow the gap greatly.", "In our tests on ten oxides and oxychlorides of divalent Cu, the gap in r²SCAN with a U missed measured ones by 0.4 eV on average, and was from 1.0 too narrow to 0.4 too wide."], "caution": "Some of these results are doubtful; see the notes after them.", "structure": {"cell": {"a": 14.048, "b": 6.181, "c": 6.34}, "sites": [["Tb", "4c", 0.0808, 0.25, 0.4357], ["Cu", "4a", 0, 0, 0], ["H", "4c", 0.1334, 0.25, -0.0396], ["H", "8d", 0.1015, 0.5711, 0.7182], ["S", "4c", 0.3072, 0.25, 0.7319], ["O", "4c", 0.0807, 0.25, 0.0602], ["O", "4c", 0.2029, 0.25, 0.696], ["O", "4c", 0.3599, 0.25, 0.5313], ["O", "8d", 0.0383, 0.5115, 0.6997], ["O", "8d", 0.169, 0.5558, 0.3578]], "relaxed_in": "r²SCAN+U (U = 3 eV on Cu)", "starting_structure": "a measured one from the Crystallography Open Database"}, "values": {"magnetic_order_without_4f_moments": "ferromagnetic", "kind_of_order_is_decided_in_this_method": false, "net_moment_without_4f_moments_μB_per_formula_unit": 1.0, "magnetisation_without_4f_moments_T": 0.085, "site_moments_without_4f_moments_μB": {"Cu": 0.73, "O1": 0.06}, "list_of_orders": [{"order": "spins opposed in none of the Cu–Cu pairs at 3.09 Å, all at 6.34 Å and half at 7.71 Å", "energy_meV_per_magnetic_atom": 0.0}, {"order": "spins opposed in none of the Cu–Cu pairs at 3.09 Å, none at 6.34 Å and all at 7.71 Å", "energy_meV_per_magnetic_atom": 0.0}, {"order": "parallel spins", "energy_meV_per_magnetic_atom": 0}, {"order": "spins opposed in none of the Cu–Cu pairs at 3.09 Å, none at 6.34 Å and half at 7.71 Å", "energy_meV_per_magnetic_atom": 0.0}, {"order": "spins opposed in all of the Cu–Cu pairs at 3.09 Å, all at 6.34 Å and half at 7.71 Å", "energy_meV_per_magnetic_atom": 3.2}]}, "ground_state": {"method": "r²SCAN+U", "program": "our DFT code", "energy_above_hull_meV_per_atom": 0}, "notes_on_the_results": {"notes": ["By their coarse meshes of k-points, the list's energies can be several meV off.", "The magnetic order is undecided, since the lowest states are too close to rank with confidence. One of them has opposed spins and no net moment, and the values are for another.", "This is the lowest state found from 14 collinear starts. The list's distances and energies, per Cu, are from rougher runs with fewer k-points, on the structure relaxed from parallel spins. In the rougher runs, an opposed order at +1.6 meV per Cu has a gap in r²SCAN+U that is 0.26 eV wider than parallel spins'. The list leaves out further states, from +1.6 up.", "The electrons with a U may settle in several states, and this is the lowest that a search found in this cell."]}}